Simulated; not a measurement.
{"material": "amorphous SiO₂/largely crystalline HfO₂ with an oxide layer of 75% Al and 25% Nb", "family": "dipole layers between amorphous silica and largely crystalline hafnia", "design": {"dopant": "Nb", "codopant": "Al", "share": 75}, "added_cations_1e14_per_cm2": {"Al": 5.44, "Nb": 1.81}, "method": "Learned potentials made this structure. NEP89 quenched the two films, and PET-MAD relaxed them, and then, with every mass set to 25 u, melted the middle of the stack at 5000 K, held it at 3200 K for 4.5 ps, cooled it to 1400 K in 9 ps and then to 100 K, and relaxed it. r²SCAN at 500 eV (PAW, Γ point, dipole correction) then relaxed it for up to 12 steps, towards 0.12 eV/Å. Atoms tagged 0 stayed where the potentials put them, and those tagged 2 moved as one body. The undoped stacks' and crystalline oxides' values were calculated beforehand in the DFT code, with the same PAW files. A threshold shift is the vacuum step of a blank, which is the same stack with a layer of HfO₂, less this stack's.", "check_against_measurements": "This method missed its check: for six elements, differences between mean shifts were 0.32 V off, where 0.25 was allowed and predicting no change gives 0.44. That supports a large change's direction, and not its size. The other quantities are unchecked. Measured with Al alone, in other stacks: +40 mV for each 10¹⁴/cm² (Suarez-Segovia et al., IEEE Electron Device Letters), and +0.12 V for 0.56 nm of its oxide (Zheng et al., IEEE Transactions on Electron Devices, 2022). No measured shift was compared for Nb.", "limits": "There is no silicon channel, gate metal or fixed charge, and the layer was put at the interface by hand. The potentials have no explicit long-range electrostatics. PET-MAD's energies favour large dipoles more than r²SCAN's do, so it probably exaggerates differences between layers. The slab's free faces can set its gap. The melt's height is fixed by an assumed volume for each oxide, which the added thickness mostly repeats.", "note": "This is one small glass. Its step scatters from glass to glass by 0.6 to 1.2 V, depending on the layer, so only the mean of many is a prediction. A state's shares are as the DFT code divides it among the atoms, and another division would give other shares.", "zero_of_the_shifts": "The blank only adds HfO₂ to HfO₂, which should shift nothing, yet its vacuum step lies 0.26 ± 0.05 V from that of the stack with no layer, for an unknown cause. So the zero of these shifts is unsure by about that much, and those from the blank were mostly more negative than the measured ones.", "threshold_shift_of_all_cells_V": {"mean": 0.291, "standard_error": 0.074, "cells": 128, "mean_from_the_stack_with_no_layer": 0.556}, "r2SCAN": {"vacuum_step_hafnia_less_silica_eV": -1.31, "slab_gap_eV": 3.494, "highest_filled_state_shares": {"O": 0.96, "Si": 0.0, "Hf": 0.04, "Nb": 0.0, "Al": 0.0}, "lowest_empty_state_shares": {"O": 0.31, "Si": 0.0, "Hf": 0.06, "Nb": 0.62, "Al": 0.01}, "threshold_shift_V": 0.044, "largest_force_left_eV_per_angstrom": 0.082, "dopants": {"Al": {"effective_coordination_number": 4.0, "oxygen_bond_angstrom": 1.784, "share_of_its_oxygens_on_Si": 0.59, "share_of_its_oxygens_on_Hf": 0.41}, "Nb": {"effective_coordination_number": 3.86, "oxygen_bond_angstrom": 1.868, "share_of_its_oxygens_on_Si": 0.22, "share_of_its_oxygens_on_Hf": 0.44}}, "Si_O_Si_bridges": 38, "oxygens_on_one_Si": 20, "O_O_bonds": 0}, "structure_from_the_learned_potentials": {"cell_angstrom": [10.5, 10.5, 29.0], "elements": "O O Si O O O O O O Si Si O Si Si Si O O O Si O O O Si O O O Si Si O O Si O O O Si O Si O O Si O O O O O Si O Si O Si Si O O Si Si Si O O O O O Si O O O O Si Si O O O O Hf O O Hf Hf O O Hf O O O Hf O O O O O O O O O Hf O O O Hf Hf O O Hf O Hf O O Hf O Hf O Hf O O O Hf O Hf Hf O O O O O Hf Hf O Hf Hf Hf Hf O O O O O O Hf O O O O Hf O O O O O Nb O O Al O O O O O Al O Al Nb Al O Al O O Al", "tags": "0111101110000010111110111110000101101110001000100110001101101110110101012112212111112221121122221122211112222121211112222211211211111122112222221111111111111111111111", "positions_angstrom": [[4.499, 5.243, 8.234], [1.749, 2.369, 10.025], [6.2, 6.984, 11.275], [6.095, 6.73, 16.258], [4.215, 9.783, 12.344], [5.368, 9.921, 8.064], [6.244, 6.798, 12.881], [8.912, 0.387, 10.265], [9.478, 8.976, 12.09], [0.792, 3.009, 8.885], [7.914, 2.068, 6.611], [8.447, 5.785, 8.744], [2.76, 0.124, 5.87], [0.438, 2.083, 6.1], [8.819, 6.91, 9.925], [2.792, 8.955, 5.457], [1.275, 5.533, 12.107], [9.722, 8.275, 9.597], [10.216, 5.6, 12.479], [7.505, 7.59, 10.561], [0.833, 10.312, 10.648], [0.823, 3.657, 5.716], [3.757, 8.824, 11.151], [6.015, 0.992, 10.078], [5.502, 2.09, 12.42], [7.721, 2.664, 11.096], [1.303, 1.281, 11.179], [3.788, 9.513, 8.258], [1.086, 4.467, 8.166], [6.609, 2.054, 5.606], [2.963, 7.455, 6.288], [2.549, 7.769, 11.474], [4.731, 3.863, 5.98], [7.826, 3.945, 17.525], [4.699, 4.886, 9.814], [4.02, 1.155, 5.452], [2.698, 6.162, 11.743], [10.144, 9.576, 14.726], [7.77, 8.35, 14.585], [8.201, 5.135, 7.287], [9.337, 1.757, 5.857], [6.716, 5.608, 6.718], [2.46, 1.291, 12.261], [8.079, 3.522, 7.315], [2.84, 0.066, 7.49], [6.01, 0.874, 8.48], [5.97, 5.574, 10.523], [5.057, 2.26, 6.138], [9.622, 5.495, 6.517], [9.11, 1.958, 10.645], [6.124, 2.364, 10.946], [3.342, 8.028, 7.765], [1.396, 0.926, 5.41], [5.08, 5.308, 6.705], [9.373, 0.359, 15.287], [8.328, 4.258, 15.949], [7.493, 1.018, 7.801], [8.895, 1.324, 14.098], [8.127, 10.394, 16.25], [1.676, 6.366, 6.304], [3.294, 5.335, 10.472], [2.668, 8.412, 15.814], [9.795, 2.954, 9.564], [4.261, 6.503, 5.907], [3.414, 9.683, 9.822], [9.479, 6.065, 11.131], [0.707, 5.04, 6.654], [9.847, 9.563, 10.655], [0.707, 1.94, 7.682], [3.661, 5.92, 12.985], [5.08, 1.998, 7.751], [5.124, 3.346, 10.136], [9.082, 4.725, 22.051], [9.026, 4.253, 19.978], [3.886, 0.093, 18.529], [3.831, 2.138, 23.156], [7.331, 2.139, 23.158], [0.218, 4.029, 18.092], [5.58, 6.087, 23.531], [0.39, 2.863, 19.789], [5.575, 2.342, 16.488], [1.898, 4.351, 19.933], [0.329, 6.734, 17.967], [1.956, 5.494, 18.299], [0.327, 8.861, 21.775], [9.083, 3.282, 23.58], [3.83, 8.86, 21.772], [9.087, 5.735, 16.218], [1.326, 4.9, 16.041], [3.834, 6.139, 21.573], [7.136, 4.048, 14.891], [2.94, 8.501, 17.454], [7.325, 8.859, 21.773], [9.075, 9.973, 22.058], [7.328, 6.14, 21.573], [9.076, 0.839, 23.531], [2.242, 7.105, 19.555], [8.982, 0.1, 18.16], [5.578, 9.977, 22.061], [7.335, 3.61, 21.765], [2.08, 3.28, 23.574], [0.444, 8.191, 19.545], [8.956, 9.607, 19.981], [4.968, 6.346, 14.343], [9.233, 7.11, 19.88], [0.331, 6.141, 21.571], [5.583, 4.727, 22.05], [5.579, 0.842, 23.537], [0.327, 7.384, 23.161], [0.258, 9.534, 18.052], [3.829, 7.385, 23.161], [9.557, 3.362, 15.447], [9.074, 8.528, 23.585], [5.861, 4.153, 19.589], [9.22, 5.607, 18.43], [6.944, 1.141, 18.566], [7.344, 7.928, 19.771], [0.329, 2.137, 23.155], [2.078, 6.085, 23.527], [3.833, 3.609, 21.763], [2.079, 0.838, 23.528], [0.326, 0.89, 21.572], [7.863, 8.69, 17.938], [7.441, 2.907, 19.382], [7.325, 7.384, 23.162], [1.085, 2.203, 14.425], [0.829, 2.975, 16.396], [2.078, 9.972, 22.056], [5.563, 5.54, 18.132], [2.059, 0.142, 17.719], [4.533, 4.404, 14.942], [7.4, 6.3, 18.528], [5.234, 7.122, 19.276], [2.01, 9.595, 19.946], [3.836, 0.89, 21.574], [2.078, 8.528, 23.584], [3.737, 8.572, 19.385], [1.454, 1.63, 18.839], [7.326, 0.89, 21.574], [0.331, 3.61, 21.761], [5.576, 8.531, 23.59], [2.082, 4.724, 22.05], [9.079, 6.087, 23.529], [5.581, 3.284, 23.576], [3.953, 7.902, 14.996], [10.34, 1.898, 11.837], [2.338, 10.024, 15.579], [6.968, 8.487, 16.247], [5.744, 9.495, 19.802], [9.232, 1.835, 19.205], [10.004, 2.614, 13.651], [2.484, 1.839, 16.535], [3.724, 5.343, 17.548], [1.38, 7.538, 15.522], [5.014, 7.917, 10.75], [9.716, 4.191, 12.99], [2.454, 1.163, 14.89], [10.036, 6.682, 13.78], [5.596, 0.087, 18.282], [5.496, 2.877, 14.854], [4.133, 0.959, 12.632], [10.24, 1.07, 16.569], [9.355, 8.418, 13.702], [5.639, 9.657, 16.737], [4.084, 1.452, 14.325], [0.276, 6.224, 15.494]]}, "structure_after_r2SCAN": {"cell_angstrom": [10.5, 10.5, 29.0], "elements": "O O Si O O O O O O Si Si O Si Si Si O O O Si O O O Si O O O Si Si O O Si O O O Si O Si O O Si O O O O O Si O Si O Si Si O O Si Si Si O O O O O Si O O O O Si Si O O O O Hf O O Hf Hf O O Hf O O O Hf O O O O O O O O O Hf O O O Hf Hf O O Hf O Hf O O Hf O Hf O Hf O O O Hf O Hf Hf O O O O O Hf Hf O Hf Hf Hf Hf O O O O O O Hf O O O O Hf O O O O O Nb O O Al O O O O O Al O Al Nb Al O Al O O Al", "tags": "0111101110000010111110111110000101101110001000100110001101101110110101012112212111112221121122221122211112222121211112222211211211111122112222221111111111111111111111", "positions_angstrom": [[4.499, 5.243, 8.234], [1.722, 2.36, 10.066], [6.141, 6.99, 11.24], [5.976, 6.908, 16.193], [4.122, 9.791, 12.32], [5.368, 9.921, 8.064], [6.225, 6.828, 12.846], [8.888, 0.466, 10.196], [9.323, 9.044, 12.014], [0.792, 3.009, 8.885], [7.914, 2.068, 6.611], [8.447, 5.785, 8.744], [2.76, 0.124, 5.87], [0.438, 2.083, 6.1], [8.769, 6.979, 9.864], [2.792, 8.955, 5.457], [1.206, 5.553, 12.142], [9.641, 8.362, 9.529], [10.132, 5.701, 12.443], [7.414, 7.598, 10.472], [0.78, 10.341, 10.713], [0.823, 3.657, 5.716], [3.678, 8.826, 11.123], [6.0, 0.991, 10.071], [5.459, 2.098, 12.363], [7.671, 2.727, 11.016], [1.226, 1.315, 11.243], [3.788, 9.513, 8.258], [1.086, 4.467, 8.166], [6.609, 2.054, 5.606], [2.963, 7.455, 6.288], [2.444, 7.785, 11.391], [4.731, 3.863, 5.98], [7.717, 4.102, 17.449], [4.633, 4.883, 9.811], [4.02, 1.155, 5.452], [2.613, 6.186, 11.702], [9.977, 9.671, 14.629], [7.592, 8.496, 14.463], [8.201, 5.135, 7.287], [9.337, 1.757, 5.857], [6.716, 5.608, 6.718], [2.353, 1.273, 12.41], [8.079, 3.522, 7.315], [2.84, 0.066, 7.49], [6.01, 0.874, 8.48], [5.894, 5.558, 10.545], [5.057, 2.26, 6.138], [9.622, 5.495, 6.517], [9.07, 2.029, 10.601], [6.079, 2.385, 10.905], [3.342, 8.028, 7.765], [1.396, 0.926, 5.41], [5.08, 5.308, 6.705], [9.217, 0.479, 15.14], [8.202, 4.382, 15.872], [7.493, 1.018, 7.801], [8.749, 1.449, 13.958], [7.951, 10.566, 16.102], [1.676, 6.366, 6.304], [3.211, 5.322, 10.451], [2.577, 8.581, 15.624], [9.786, 3.006, 9.53], [4.261, 6.503, 5.907], [3.381, 9.715, 9.807], [9.481, 6.205, 11.076], [0.707, 5.04, 6.654], [9.775, 9.626, 10.608], [0.707, 1.94, 7.682], [3.619, 6.018, 12.921], [5.08, 1.998, 7.751], [5.048, 3.337, 10.102], [8.967, 4.911, 21.891], [8.918, 4.431, 19.845], [3.721, 0.346, 18.381], [3.715, 2.324, 22.996], [7.215, 2.325, 22.998], [0.043, 4.259, 17.965], [5.464, 6.273, 23.371], [0.255, 3.083, 19.611], [5.303, 2.56, 16.626], [1.786, 4.536, 19.765], [0.178, 6.946, 17.767], [1.814, 5.699, 18.13], [0.211, 9.047, 21.615], [8.968, 3.468, 23.42], [3.715, 9.046, 21.612], [8.942, 5.872, 16.097], [1.214, 5.032, 15.973], [3.719, 6.325, 21.413], [6.972, 4.096, 14.875], [2.825, 8.747, 17.265], [7.209, 9.045, 21.613], [8.96, 10.159, 21.898], [7.213, 6.326, 21.413], [8.96, 1.025, 23.37], [2.11, 7.329, 19.362], [8.837, 0.296, 18.014], [5.463, 10.163, 21.901], [7.22, 3.796, 21.604], [1.964, 3.466, 23.414], [0.309, 8.404, 19.377], [8.841, 9.796, 19.82], [4.898, 6.454, 14.29], [9.109, 7.31, 19.727], [0.215, 6.327, 21.411], [5.468, 4.913, 21.889], [5.464, 1.028, 23.377], [0.212, 7.57, 23.001], [0.133, 9.75, 17.9], [3.714, 7.571, 23.001], [9.432, 3.492, 15.376], [8.959, 8.714, 23.425], [5.736, 4.346, 19.495], [9.076, 5.804, 18.293], [6.838, 1.326, 18.432], [7.204, 8.118, 19.623], [0.213, 2.323, 22.995], [1.963, 6.271, 23.367], [3.717, 3.795, 21.603], [1.963, 1.024, 23.368], [0.211, 1.076, 21.412], [7.736, 8.847, 17.781], [7.314, 3.08, 19.285], [7.21, 7.57, 23.002], [0.923, 2.406, 14.312], [0.724, 3.072, 16.341], [1.963, 10.158, 21.896], [5.418, 5.744, 18.045], [1.944, 0.333, 17.457], [4.383, 4.544, 14.932], [7.252, 6.464, 18.442], [5.1, 7.343, 19.167], [1.878, 9.815, 19.791], [3.721, 1.076, 21.414], [1.963, 8.714, 23.424], [3.602, 8.806, 19.219], [1.218, 1.97, 18.37], [7.211, 1.076, 21.414], [0.215, 3.796, 21.601], [5.46, 8.717, 23.43], [1.967, 4.91, 21.889], [8.964, 6.273, 23.369], [5.466, 3.47, 23.416], [3.899, 8.061, 14.864], [10.27, 1.977, 11.816], [2.192, 10.167, 15.328], [6.796, 8.705, 16.119], [5.603, 9.728, 19.634], [9.109, 2.016, 19.078], [9.835, 2.779, 13.609], [2.396, 1.953, 16.246], [3.592, 5.595, 17.419], [1.328, 7.644, 15.363], [4.929, 7.903, 10.74], [9.522, 4.315, 12.892], [2.294, 1.312, 14.567], [9.923, 6.792, 13.722], [5.43, 0.36, 18.126], [5.296, 2.992, 14.951], [4.132, 0.967, 12.617], [10.086, 1.197, 16.396], [9.19, 8.5, 13.624], [5.476, 9.887, 16.618], [4.048, 1.529, 14.285], [0.175, 6.371, 15.447]]}, "run_times": ["melt and quench of 2 cells with the learned potential PET-MAD, 64 runs (166 atoms): 2,433 to 7,485 s each on 4 vCPUs (AMD EPYC, Intel Xeon).", "r²SCAN relaxation, 128 runs (166 atoms): 93 to 1,123 s each on 16 vCPUs (AMD EPYC, Intel Xeon).", "HSE06 single point, 4 runs (166 atoms): 483 to 681 s each on 16 vCPUs (AMD EPYC)."]}